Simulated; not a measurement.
{"formula": "Ca4GaAl3", "space_group": "Pmm2", "property": "Bader charges", "method": {"name": "r²SCAN, with Bader's analysis of the density", "program": "our DFT code", "known_error": "In our tests on over 100 crystals, our DFT code's and VASP's mean charges of an element differed by 0.01 e in the median, and by about 0.3 e at most, in perchlorates, where our DFT code's match a calculation with all the electrons."}, "notes": ["Sites are numbered by element in the order of the structure's list, and are given only where an element's atoms differ by 0.05 e or more.", "A Bader charge is not an oxidation state: in a salt it's usually smaller, and in an alloy it also counts how the atoms share the space.", "Our own script averages the atoms' charges, and gives any maximum of the density on a bond between two like atoms of a non-metal or metalloid to those atoms.", "Electrons between the atoms, as in an electride, count as an atom's unless the density has a maximum there."], "structure": {"cell": {"a": 4.107, "b": 4.475, "c": 11.789}, "sites": [["Ca", "1a", 0, 0, 0], ["Ca", "1b", 0, 0.5, 0.3038], ["Ca", "1c", 0.5, 0, 0.5079], ["Ca", "1d", 0.5, 0.5, 0.7997], ["Ga", "1a", 0, 0, 0.7193], ["Al", "1b", 0, 0.5, 0.5917], ["Al", "1c", 0.5, 0, 0.2157], ["Al", "1d", 0.5, 0.5, 0.0886]], "relaxed_in": "r²SCAN", "starting_structure": "a calculated one from the Alexandria database"}, "values": {"mean_charges_e": {"Ca": 1.32, "Ga": -1.83, "Al": -1.14}, "charges_of_unlike_sites_e": {"Al1": -0.82, "Al2": -1.3, "Al3": -1.31}, "mean_basin_volumes_Å3": {"Ca": 16.4, "Ga": 39.7, "Al": 37.1}}, "ground_state": {"method": "r²SCAN", "program": "our DFT code", "energy_above_hull_meV_per_atom": 36, "magnetic_order": "none"}, "run_times": {"this_property": ["Our DFT code, r²SCAN single point with Bader charges (8 atoms, 384 k-points): 26 s on 4 vCPUs (AMD EPYC)."]}}